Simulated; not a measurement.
{"formula": "LiInP2O7", "space_group": "P2_1", "property": "Seebeck coefficient against doping and temperature", "of": {"carriers": "electrons"}, "method": {"name": "Boltzmann equation at a constant relaxation time, on r²SCAN's bands with spin–orbit coupling", "program": "The DFT code and BoltzTraP2 26.3.1", "known_error": "In our only tests with gaps over 1 eV in r²SCAN, on three oxides and TiCoSb, whose gaps reach 2.2 eV, it fell short of all 14 measured coefficients, typically by a third. Our checks add no k-points between the lines that a note describes, so a value can occasionally be off by several times what they show, above all where many bands cross near an edge, as in a supercell."}, "notes": ["Each mass is that of one parabolic band with as many electrons and the same conductivity or Seebeck coefficient.", "The values without an axis are for grains of all orientations side by side. In so low a symmetry the axes are the conductivity's principal ones, which are found anew at each doping and temperature.", "While one sign of carrier conducts, the coefficient depends on how the relaxation time changes with energy, and not on its length. The second set of values has scattering in proportion to the density of states, which in doped crystals missed measurements by more, nearly always falling short, and sometimes had the wrong sign.", "The highest power factor is sought among the dopings of 10¹⁷ to 10²¹ per cm³ that give the coefficient the carriers' own sign, and leave the Fermi level within 0.5 eV of the gap.", "Doping only moves the Fermi level in the static crystal's bands, which is crude at 10²¹ per cm³. Phonon drag and polarons are left out, and whether the crystal can be so doped or so heated isn't calculated.", "The remaining notes are on the crystal's structure and ground state.", "The gap in r²SCAN is typically 20 to 30% too narrow, by our tests."], "structure": {"cell": {"a": 4.915, "b": 8.461, "c": 7.098, "beta": 109.65}, "sites": [["Li", "2a", 0.1883, 0, 0.1676], ["In", "2a", 0.2165, 0.3579, 0.2326], ["P", "2a", 0.2012, 0.0706, 0.5776], ["P", "2a", 0.4039, 0.6771, 0.0314], ["O", "2a", 0.0682, 0.5444, 0.3697], ["O", "2a", 0.1377, 0.1524, 0.3766], ["O", "2a", 0.2101, 0.8226, 0.9934], ["O", "2a", 0.2336, 0.5234, 0.0047], ["O", "2a", 0.3658, 0.9183, 0.5802], ["O", "2a", 0.3915, 0.1751, 0.0885], ["O", "2a", 0.4051, 0.1939, 0.7365]], "relaxed_in": "r²SCAN", "starting_structure": "a calculated one from the Materials Project"}, "values": {"net_doping_per_cm3": [1e+18, 1e+19, 1e+20, 1e+21], "seebeck_coefficient_microvolt_per_K": {"300 K": [-415, -224, -74, null], "600 K": [-506, -310, -133, null], "900 K": [-559, -362, -177, null]}, "seebeck_coefficient_with_scattering_by_density_of_states_microvolt_per_K": {"300 K": [-370, -182, -48, null], "600 K": [-458, -263, -94, null], "900 K": [-508, -312, -130, null]}, "seebeck_coefficient_by_axis_microvolt_per_K": {"best conducting": {"300 K": [-415, null, null, null], "600 K": [-507, null, -134, null], "900 K": [-561, -364, -179, null]}, "second": {"300 K": [-416, -224, -75, null], "600 K": [-506, -310, -133, null], "900 K": [-560, -362, -177, null]}, "third": {"300 K": [null, null, -74, null], "600 K": [null, null, -132, null], "900 K": [-557, -360, -174, null]}}, "conductivity_over_relaxation_time_1e18_per_ohm_m_s": {"300 K": [null, null, 4.8, null], "600 K": [0.049, 0.49, 4.7, null], "900 K": [0.047, 0.47, 4.6, null]}, "conductivity_over_relaxation_time_by_axis_1e18_per_ohm_m_s": {"best conducting": {"300 K": [0.054, null, 5.2, null], "600 K": [0.053, null, 5.1, null], "900 K": [0.051, 0.51, 5.0, null]}, "second": {"300 K": [0.051, 0.51, 4.9, null], "600 K": [0.05, 0.49, 4.8, null], "900 K": [0.048, 0.48, 4.6, null]}, "third": {"300 K": [null, null, 4.4, null], "600 K": [null, null, 4.3, null], "900 K": [0.043, 0.43, 4.1, null]}}, "fermi_level_above_the_conduction_band_bottom_eV": {"300 K": [-0.06, 0.01, 0.14, null], "600 K": [-0.17, -0.05, 0.12, null], "900 K": [-0.31, -0.13, 0.09, null]}, "conductivity_mass_in_electron_masses": {"300 K": [null, null, 0.58, null], "600 K": [0.57, 0.58, 0.6, null], "900 K": [0.6, 0.6, 0.62, null]}, "seebeck_mass_in_electron_masses": {"300 K": [0.54, 0.55, 0.55, null], "600 K": [0.55, 0.55, 0.56, null], "900 K": [0.56, 0.56, 0.56, null]}, "highest_power_factor_over_relaxation_time_1e10_W_per_m_K2_s": {"300 K": null, "600 K": 8.4, "900 K": 15}, "doping_at_that_power_factor_per_cm3": {"300 K": null, "600 K": 1e+20, "900 K": 2e+20}, "seebeck_coefficient_at_that_power_factor_microvolt_per_K": {"300 K": null, "600 K": -136, "900 K": -137}, "gap_of_these_bands_eV": 5.02}, "ground_state": {"method": "r²SCAN", "program": "dft", "energy_above_hull_meV_per_atom": 0, "magnetic_order": "none"}, "notes_on_the_results": {"notes": ["The bands have a gap of 5.02 eV, against a gap of 5.02 eV without spin–orbit coupling.", "Within 0.3 eV of their bottom, the conduction bands have minima at Γ (one valley).", "The sums count the calculated bands' states within 1.2 eV of the band edges, with BoltzTraP2's limit on the Fermi function's argument (fd._FD_XMAX) set to 60. For the second set, our script finds the mean squared velocity at each energy in bins of 0.005 meV, on up to eight randomly shifted k-meshes.", "BoltzTraP2 interpolated the bands from 450 k-points that symmetry leaves distinct, and misses further points near the edges by about 1 meV. The crystal's lattice planes lie up to 8.5 Å apart, so each k-point near a band edge was put on a line of 12 across the zone, at right angles to those planes. As a check, the sums were repeated with lines of half as many, and with a Fourier series that is smoother from one line to the next, each time with other random shifts. That changes the given tables of Seebeck coefficients and conductivities by 5% or less, with a coefficient's size taken as at least 86 μV/K and at most 500. Any that it changes by over 5%, or doesn't give, is null, as is an axis's coefficient wherever its conductivity is. So is any mass or power factor that rests on one, or itself changes by over 10%, or whose best doping isn't settled.", "A Seebeck coefficient is also null where the Fermi level would lie over 0.5 eV beyond the gap, which wasn't calculated."]}, "run_times": {"this_property": ["r²SCAN+SOC single point with band energies, 3 runs (22 atoms, 40 k-points): from 66 s (bands at 41 k-points) to 1.7 min (bands at 81 k-points) on 16 vCPUs (Intel Xeon), summing to 3.9 min.", "r²SCAN+SOC single point with band energies, 2 runs (22 atoms, 40 k-points, bands at 161 k-points): 87 s to 2.6 min each on 16 vCPUs (Intel Xeon).", "BoltzTraP2, band interpolation and Boltzmann transport, 3 runs (22 atoms, 26 bands): from 32 s to 34 s (both of those: 450 irreducible k-points) on 4 vCPUs (AMD EPYC), summing to 99 s.", "BoltzTraP2, band interpolation and search for valleys (22 atoms, 26 bands, 134 irreducible k-points): 2 s on 4 vCPUs (AMD EPYC).", "Together these used 2.2 vCPU-hours."]}}